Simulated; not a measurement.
{"material": "amorphous Si₅₉B₂₇Li₈P₆ oxide", "family": "silicate glasses and oxynitrides", "design": {"base": "Si", "second": "Li", "second_percent": 8, "third": "B", "third_percent": 27, "fourth": "P", "fourth_percent": 6, "nitrogen": 0}, "nominal_atomic_percent": {"B": 9.73, "Li": 2.88, "O": 63.96, "P": 2.16, "Si": 21.26}, "method": "One cell of this glass, which learned potentials quenched from the melt and DFT then relaxed. One cell's values scatter about the glass's. Springs kept the hot anions from pairing. So fast a quench leaves more disorder than a real glass has, and the composition may really crystallise or unmix. VASP then calculated the cells in r²SCAN+rVV10 at one k-point, without spin. A cell counts as relaxed if no force is over 0.15 eV/Å. A learned potential proposes how the ions follow a strain or a field, and directions in which it slides are pinned. That can leave one cell's modulus a fifth too high. The moduli are Voigt's averages, an upper bound. Neighbours are counted within 1.32 times the cation's usual distance to its three nearest anions, and their means are over the cations. The mean bond length averages each kind of bond's median. The formation energy is from the elements' crystals and molecules, whose runs had their own cutoff and k-meshes, with no correction. The electrons' responses are plain r²SCAN's. The spectrum is of independent electrons on a finer mesh, with the empty bands raised by HSE06's shift. Tauc's line is fitted where α is 30,000 to 200,000 per cm, and no gap is given where it ends well below the cells' lowest transitions. The index is at 633 nm, from ε∞ in a finite field, with that spectrum's dispersion.", "check_against_measurements": {"summary": "Against measurements on dense films and bulk glasses of oxides and oxynitrides, this method's mean error, and its root-mean-square error in a change, were: density 1% low and 5% (45 cases); Young's modulus 18% low and 21% (29 cases); index 1% high and 3% (34 cases); dielectric constant κ 3% low and 37% (76 cases); Tauc gap 13% low and 23% (31 cases, and 1 with no value). Over amorphous materials of all sorts, they were 1% high and 2% for 50 bond lengths, and 1% high and 13% for 53 coordination numbers. No formation energy or thermal conductivity was compared.", "properties": {"density": {"bar": "met", "least_change_taken_as_resolved": "12%"}, "Young's modulus": {"bar": "missed, with an error in a change of 21% (23% among films), against a bar of 11% and 64% for predicting no change", "least_change_taken_as_resolved": "26%"}, "refractive index": {"bar": "missed, with an error in a change of 4.1% among films, against a bar of 3.5% and 19% for predicting no change", "least_change_taken_as_resolved": "7%"}, "dielectric constant κ": {"bar": "missed, with an error in a change of 37% (45% among films), against a bar of 15% and 90% for predicting no change", "least_change_taken_as_resolved": "57%"}, "Tauc gap": {"bar": "missed, with an error in a change of 23%, against a bar of 9% and 39% for predicting no change", "least_change_taken_as_resolved": "26%"}, "mean bond length": {"bar": "missed, with an error in a change of 2.7% among films, against a bar of 2% and 22% for predicting no change", "least_change_taken_as_resolved": "4%"}, "mean coordination number": {"bar": "missed, with an error in a change of 13% (15% among films), against a bar of 10% and 69% for predicting no change", "least_change_taken_as_resolved": "17%"}}}, "atoms_in_the_cell": {"B": 10, "Li": 2, "O": 63, "P": 2, "Si": 21}, "density_g_per_cm3": 2.094, "youngs_modulus_gpa": 43.234, "mean_coordination": 3.686, "mean_bond_length_angstrom": 1.568, "formation_energy_ev_per_atom": -2.82, "static_dielectric_constant": 3.841, "refractive_index": 1.457, "tauc_gap_ev": 8.195, "bulk_modulus_gpa": 31.289, "shear_modulus_gpa": 17.025, "electronic_dielectric_constant": 2.101, "hse06_gap_between_levels_at_gamma_ev": 6.722, "failures": [], "structure_from_the_learned_potential": {"cubic_cell_side_angstrom": 11.235, "positions_angstrom": {"B": [[1.851, 1.109, 5.439], [6.864, 1.666, 1.1], [6.014, 10.805, 2.238], [7.636, 1.998, 6.212], [3.974, 9.696, 8.596], [6.458, 5.517, 3.972], [0.037, 8.15, 9.774], [8.045, 8.301, 0.545], [0.164, 10.444, 10.591], [0.633, 0.817, 8.622]], "Li": [[8.898, 6.964, 3.462], [9.919, 3.906, 8.196]], "O": [[7.682, 3.941, 10.437], [6.171, 4.845, 1.106], [2.95, 8.498, 2.124], [0.196, 9.071, 4.684], [9.383, 11.039, 2.557], [5.288, 9.34, 8.632], [3.247, 6.04, 8.839], [9.694, 10.432, 6.199], [7.099, 2.271, 2.409], [2.99, 8.74, 8.517], [1.608, 6.258, 3.82], [10.861, 1.026, 7.729], [0.829, 0.288, 5.083], [9.823, 7.829, 6.419], [5.768, 6.71, 8.856], [9.296, 3.572, 3.197], [5.413, 5.972, 4.712], [0.247, 9.087, 10.769], [3.676, 11.018, 8.638], [0.716, 10.659, 2.591], [0.684, 6.593, 6.275], [6.47, 0.3, 1.216], [2.762, 0.696, 6.365], [0.441, 4.417, 2.257], [4.795, 8.462, 4.087], [10.986, 1.867, 2.116], [9.978, 6.089, 4.671], [6.932, 4.28, 4.149], [4.676, 10.513, 2.422], [7.028, 6.371, 2.998], [10.884, 0.026, 0.302], [2.69, 9.986, 4.168], [9.668, 2.696, 9.607], [10.061, 8.066, 9.167], [6.897, 10.203, 3.123], [8.883, 8.936, 4.209], [4.406, 3.092, 5.314], [8.56, 8.606, 1.779], [7.652, 8.383, 8.2], [9.745, 3.735, 0.633], [8.332, 1.245, 7.11], [3.225, 7.712, 10.866], [8.241, 9.111, 10.725], [1.752, 1.612, 8.578], [3.248, 7.118, 5.74], [9.085, 10.533, 8.739], [7.339, 7.136, 0.438], [2.924, 4.088, 3.236], [8.232, 1.738, 0.306], [6.587, 2.705, 6.717], [5.885, 2.384, 0.308], [8.012, 2.052, 4.906], [1.937, 2.283, 4.779], [9.904, 5.378, 7.139], [5.694, 7.878, 6.483], [2.354, 4.653, 5.753], [4.933, 7.066, 1.5], [2.471, 5.944, 1.395], [4.987, 4.685, 7.371], [4.243, 2.252, 7.855], [1.008, 7.263, 9.422], [5.081, 4.441, 9.991], [0.631, 10.946, 9.42]], "P": [[8.851, 2.944, 10.819], [10.342, 6.345, 6.101]], "Si": [[4.779, 7.368, 5.262], [7.817, 3.018, 3.603], [3.816, 9.376, 3.184], [5.063, 3.175, 6.799], [3.368, 7.279, 1.161], [8.746, 9.02, 9.187], [2.957, 3.526, 4.76], [6.371, 6.374, 1.487], [3.131, 1.092, 7.89], [6.09, 8.064, 8.037], [9.978, 9.082, 5.404], [1.827, 5.151, 2.652], [6.145, 3.866, 11.057], [1.971, 6.184, 5.4], [10.782, 0.288, 1.884], [9.488, 0.192, 7.452], [2.615, 7.427, 9.401], [4.76, 5.448, 8.771], [1.111, 10.274, 4.106], [10.441, 3.384, 2.082], [8.428, 9.793, 2.894]]}}, "structure_relaxed_by_dft": {"cubic_cell_side_angstrom": 11.22, "positions_angstrom": {"B": [[1.807, 1.124, 5.41], [6.87, 1.645, 1.099], [5.985, 10.791, 2.25], [7.66, 2.01, 6.202], [3.933, 9.676, 8.569], [6.449, 5.504, 3.965], [0.038, 8.127, 9.763], [8.026, 8.336, 0.557], [0.132, 10.442, 10.614], [0.661, 0.864, 8.656]], "Li": [[8.886, 6.977, 3.454], [9.96, 3.861, 8.189]], "O": [[7.699, 3.886, 10.381], [6.241, 4.836, 1.076], [2.939, 8.485, 2.108], [0.182, 9.049, 4.688], [9.343, 11.053, 2.659], [5.248, 9.309, 8.613], [3.253, 6.024, 8.811], [9.677, 10.415, 6.211], [7.102, 2.256, 2.405], [2.941, 8.723, 8.498], [1.61, 6.249, 3.81], [10.901, 1.018, 7.715], [0.781, 0.306, 5.044], [9.818, 7.801, 6.433], [5.782, 6.697, 8.833], [9.289, 3.586, 3.187], [5.395, 5.96, 4.694], [0.27, 9.08, 10.731], [3.641, 10.997, 8.59], [0.686, 10.62, 2.574], [0.678, 6.556, 6.271], [6.473, 0.28, 1.224], [2.69, 0.715, 6.362], [0.45, 4.402, 2.244], [4.765, 8.449, 4.077], [10.964, 1.855, 2.111], [9.964, 6.091, 4.663], [6.926, 4.268, 4.142], [4.645, 10.503, 2.412], [7.026, 6.364, 2.994], [10.728, 11.179, 0.342], [2.664, 9.983, 4.16], [9.698, 2.634, 9.604], [10.042, 8.057, 9.157], [6.85, 10.202, 3.167], [8.839, 8.913, 4.243], [4.417, 3.074, 5.28], [8.531, 8.645, 1.798], [7.639, 8.418, 8.185], [9.732, 3.715, 0.622], [8.377, 1.287, 7.11], [3.242, 7.699, 10.832], [8.244, 9.131, 10.716], [1.779, 1.666, 8.597], [3.24, 7.106, 5.744], [9.113, 10.541, 8.742], [7.313, 7.175, 0.449], [2.951, 4.101, 3.206], [8.241, 1.71, 0.307], [6.603, 2.71, 6.699], [5.89, 2.37, 0.305], [8.026, 2.045, 4.893], [1.93, 2.285, 4.727], [9.876, 5.347, 7.117], [5.698, 7.868, 6.462], [2.367, 4.633, 5.729], [4.911, 7.01, 1.508], [2.443, 5.946, 1.369], [4.994, 4.68, 7.34], [4.263, 2.237, 7.812], [0.998, 7.214, 9.428], [5.099, 4.434, 9.967], [0.652, 11.033, 9.514]], "P": [[8.863, 2.903, 10.797], [10.325, 6.322, 6.095]], "Si": [[4.769, 7.354, 5.253], [7.818, 3.012, 3.594], [3.787, 9.368, 3.178], [5.078, 3.171, 6.765], [3.36, 7.267, 1.145], [8.741, 9.032, 9.179], [2.97, 3.513, 4.723], [6.372, 6.366, 1.483], [3.121, 1.108, 7.87], [6.086, 8.06, 8.02], [9.955, 9.06, 5.422], [1.83, 5.147, 2.633], [6.165, 3.846, 11.023], [1.97, 6.165, 5.392], [10.718, 0.276, 1.911], [9.513, 0.213, 7.452], [2.604, 7.4, 9.38], [4.77, 5.436, 8.744], [1.081, 10.259, 4.097], [10.432, 3.376, 2.075], [8.384, 9.796, 2.945]]}}, "run_times": ["melt and quench on the learned potential PET-MAD-S 1.6 (with VASP's single points, to correct its pressure), 6 runs (97 to 103 atoms): 4,780 to 5,720 s each on 4 vCPUs (AMD EPYC).", "r²SCAN+rVV10 relaxation in VASP, 6 runs (97 to 103 atoms): 195 to 498 s each on 16 vCPUs (AMD EPYC, Intel Xeon).", "r²SCAN response to a field in VASP, 4 runs (97 to 101 atoms): 588 to 1,085 s each on 16 vCPUs (AMD EPYC, Intel Xeon).", "r²SCAN+rVV10 force constants in VASP, 4 runs (97 to 101 atoms): 259 to 683 s each on 16 vCPUs (AMD EPYC, Intel Xeon).", "r²SCAN+rVV10 elastic constants in VASP, 6 runs (97 to 103 atoms): 520 to 1,804 s each on 16 vCPUs (AMD EPYC, Intel Xeon).", "HSE06 levels in VASP, 4 runs (97 to 101 atoms): 68 to 104 s each on 16 vCPUs (AMD EPYC, Intel Xeon).", "r²SCAN optical spectrum in VASP, 4 runs (97 to 101 atoms): 323 to 557 s each on 16 vCPUs (AMD EPYC, Intel Xeon).", "r²SCAN response to a field in VASP (again, by damped steps, as the Born charges had missed their sum rule), 2 runs (98 atoms): 566 to 1,040 s each on 16 vCPUs (AMD EPYC, Intel Xeon)."]}